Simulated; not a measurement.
{"formula": "Ba2Eu(AsO4)2", "space_group": "R-3m", "property": "effective masses", "method": {"name": "r²SCAN without spin–orbit coupling or phonons, as the bare bands' conductivity masses, averaged over each edge's carriers at 300 K", "program": "The DFT code and BoltzTraP2 26.3.1", "known_error": "We have no test on magnets or on bands as narrow as its holes', whose masses depend strongly on the functional, and whose real carriers often hop as small polarons."}, "notes": ["A carrier's mass is the harmonic mean over directions.", "The distance to the next band is the least at one k-point, among the states within 0.1 eV of the edge.", "A density-of-states mass is that of one band with both spins which would hold as many carriers.", "Spin–orbit coupling on its heavy atoms can change the masses markedly.", "The moments are held in their order, which a real crystal may have lost at 300 K. Another order, even of nearly the same energy, can halve or double a heavy mass.", "Values are capped at 50 mₑ. A heavier mass is only rough, and the interpolation's noise can make it far too light.", "r²SCAN puts europium's filled 4f states too high, so the holes here may be theirs where a real crystal's aren't.", "Coordinates of k are in the reciprocal axes of the conventional cell.", "The remaining notes are on the crystal's structure and ground state.", "r²SCAN can make the volume of a compound of divalent Eu 5% too small.", "r²SCAN puts europium's filled 4f states too high, so the real gap may be much wider than r²SCAN's.", "r²SCAN can choose the wrong magnetic order, or give one to a crystal that really has none."], "caution": "Some of these results are doubtful; see the notes after them.", "values": {"electron_mass_mₑ": 0.43, "electron_masses_by_direction_mₑ": {"in the ab plane": 0.43, "along c": 0.42}, "electron_density_of_states_mass_mₑ": 0.27, "effective_density_of_conduction_states_at_300_K_per_cm3": 3.4e+18, "conduction_bottom_at": "Γ", "distance_to_the_next_conduction_band_of_its_spin_eV": 0.84, "distance_to_the_conduction_bottom_of_the_other_spin_eV": 0.12, "hole_mass_mₑ": "over 50", "hole_masses_by_direction_mₑ": {"in the ab plane": "over 50", "along c": "over 50"}, "hole_density_of_states_mass_mₑ": 36, "effective_density_of_valence_states_at_300_K_per_cm3": 5.4e+21, "valence_top_at": "zone-boundary point k = (0.5, 0, 0.5)", "distance_to_the_next_valence_band_of_its_spin_eV": 0.0, "distance_to_the_valence_top_of_the_other_spin_eV": "over 3"}, "structure": {"cell": {"a": 5.724, "c": 21.011}, "sites": [["Ba", "6c", 0, 0, 0.2046], ["Eu", "3a", 0, 0, 0], ["As", "6c", 0, 0, 0.4036], ["O", "6c", 0, 0, 0.3239], ["O", "18h", 0.1617, 0.8383, 0.5696]], "relaxed_in": "r²SCAN", "starting_structure": "a calculated one from the Open Quantum Materials Database"}, "ground_state": {"method": "r²SCAN", "program": "dft", "energy_above_hull_meV_per_atom": 42, "magnetic_order": "ferromagnetic", "kind_of_order_is_decided_in_this_method": false}, "notes_on_the_results": {"notes": ["The valence band comes within 0.02 eV of its top at Γ too.", "Holes, whose edge lies at the zone-boundary point k = (0.5, 0, 0.5): 120 mₑ in the ab plane and 800 along c, with a harmonic mean of 170. Their band comes within 0.02 eV of that edge at Γ, where the gap counts as direct. Their density-of-states mass, that of one band with both spins which would hold as many carriers as all their valleys do, is 35.9 mₑ. At the edge's own wavevector, the next band of its spin lies 0.06 eV lower. Among the states within 0.1 eV of the edge, that vertical distance falls to zero. The other spin's edge lies about 4.71 eV lower.", "The gap of these bands, 0.36 eV, is well under HSE06's, 2.60, so their edges may be other states than the real ones, or have other shapes.", "The remaining notes are on the crystal's structure and ground state.", "The magnetic order is undecided, since the lowest states are too close to rank with confidence.", "The gap depends on the order: in r²SCAN and on the same k-points, another state, with opposed spins and no net moment, has a gap that is 0.06 eV wider."]}, "run_times": {"this_property": ["r²SCAN single point with band energies, 6 runs (13 atoms, 196 k-points, spin-polarised): from 11 s (bands at 22 k-points) to 46 s (bands at 320 k-points) on 16 vCPUs (Intel Xeon), summing to 2.3 min.", "BoltzTraP2, band interpolation and Boltzmann transport (13 atoms, 9 bands, 135 irreducible k-points): 13 s on 4 vCPUs (AMD EPYC).", "Together these used 38 vCPU-minutes."]}}